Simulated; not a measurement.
{"material": "amorphous SiO₂/largely crystalline HfO₂ with an oxide layer of 75% Zr and 25% Gd", "family": "dipole layers between amorphous silica and largely crystalline hafnia", "design": {"dopant": "Gd", "codopant": "Zr", "share": 75}, "added_cations_1e14_per_cm2": {"Gd": 1.81, "Zr": 5.44}, "method": "Learned potentials made this structure. NEP89 quenched the two films, and PET-MAD relaxed them, and then, with every mass set to 25 u, melted the middle of the stack at 5000 K, held it at 3200 K for 4.5 ps, cooled it to 1400 K in 9 ps and then to 100 K, and relaxed it. r²SCAN in VASP at 420 eV (PAW, Γ point, dipole correction) then relaxed it for up to 12 steps, towards 0.12 eV/Å. Atoms tagged 0 stayed where the potentials put them, and those tagged 2 moved as one body. A threshold shift is the vacuum step of a blank, which is the same stack with a layer of HfO₂, less this stack's. The learned potential is poor for open 4f shells, so it melted Y in place of Gd, and only the DFT relaxation tells the two apart. There Gd is trivalent, with its 4f electrons held in the core, so their levels are left out of the gap. Our DFT code has no PAW file of Eu, Gd or Yb with 4f in the core, so VASP calculated these cells. The undoped ones are our DFT code's.", "check_against_measurements": "This method missed its check: for six elements, differences between mean shifts were 0.32 V off, where 0.25 was allowed and predicting no change gives 0.44. That supports a large change's direction, and not its size. The other quantities are unchecked. Measured with Gd alone, in other stacks: about −0.35 V from a cap of unknown dose, though +0.11 V without the gate's silicon overlayer (Caraveo-Frescas et al., Applied Physics Letters, 2012). No measured shift was compared for Zr.", "limits": "There is no silicon channel, gate metal or fixed charge, and the layer was put at the interface by hand. The potentials have no explicit long-range electrostatics. PET-MAD's energies favour large dipoles more than r²SCAN's do, so it probably exaggerates differences between layers. The slab's free faces can set its gap. The melt's height is fixed by an assumed volume for each oxide, which the added thickness mostly repeats.", "note": "This is one small glass. Its step scatters from glass to glass by 0.6 to 1.2 V, depending on the layer, so only the mean of many is a prediction. A state's shares are of its weight inside VASP's PAW spheres, and another division would give other shares.", "zero_of_the_shifts": "The blank only adds HfO₂ to HfO₂, which should shift nothing, yet its vacuum step lies 0.26 ± 0.05 V from that of the stack with no layer, for an unknown cause. So the zero of these shifts is unsure by about that much, and those from the blank were mostly more negative than the measured ones. This layer's mean shift is negative from the blank and positive from the stack with no layer, so the calculation doesn't show which way it moves a threshold.", "threshold_shift_of_all_cells_V": {"mean": -0.094, "standard_error": 0.072, "cells": 128, "mean_from_the_stack_with_no_layer": 0.171}, "r2SCAN": {"vacuum_step_hafnia_less_silica_eV": -0.269, "slab_gap_eV": 3.561, "highest_filled_state_shares": {"O": 0.94, "Si": 0.0, "Hf": 0.06, "Gd": 0.0, "Zr": 0.0}, "lowest_empty_state_shares": {"O": 0.11, "Si": 0.0, "Hf": 0.12, "Gd": 0.02, "Zr": 0.76}, "threshold_shift_V": -1.32, "largest_force_left_eV_per_angstrom": 0.053, "dopants": {"Gd": {"effective_coordination_number": 5.12, "oxygen_bond_angstrom": 2.274, "share_of_its_oxygens_on_Si": 0.09, "share_of_its_oxygens_on_Hf": 0.73}, "Zr": {"effective_coordination_number": 5.57, "oxygen_bond_angstrom": 2.111, "share_of_its_oxygens_on_Si": 0.08, "share_of_its_oxygens_on_Hf": 0.84}}, "Si_O_Si_bridges": 45, "oxygens_on_one_Si": 6, "O_O_bonds": 0}, "structure_from_the_learned_potentials": {"cell_angstrom": [10.5, 10.5, 29.0], "elements": "O Si O O Si O O O O O O O Si Si O O Si Si O O Si O O O O O O Si Si O Si Si O Si Si Si O Si O O O Si Si O O O O O Si Si O O Si Si O O O O O O Si O O O O Si O O O O Si O O O O Hf O O Hf O O O O O O O Hf O O O O O O Hf O O O O Hf O O O Hf Hf O O Hf Hf O O O O O O O O Hf O Hf O Hf Hf O Hf O Hf O Hf O Hf Hf O Hf O O Hf O Hf Hf O O Hf O Hf Gd O O O Zr O O Zr Zr O Zr O O O O O O Gd O Zr O O Zr", "tags": "11101010001001110000010010011111101100010101111100010010000101001011001012222211221111222121212211221211112221111112122212222121211121212221121111111111111111111111111", "positions_angstrom": [[2.534, 5.104, 10.444], [1.381, 7.677, 11.78], [0.031, 1.367, 10.242], [10.174, 3.996, 5.17], [5.323, 1.588, 11.478], [6.128, 1.006, 5.647], [5.82, 0.187, 12.116], [4.032, 7.667, 8.271], [0.287, 7.834, 7.485], [8.171, 8.088, 7.835], [4.584, 4.672, 12.864], [9.475, 1.37, 5.561], [5.433, 10.312, 6.542], [3.335, 4.046, 9.472], [9.764, 8.511, 9.812], [9.665, 9.894, 17.373], [9.619, 8.668, 8.235], [2.504, 10.096, 6.803], [2.319, 4.42, 5.548], [2.261, 8.677, 6.001], [0.765, 8.012, 5.941], [8.717, 10.248, 11.483], [1.303, 0.606, 6.43], [10.314, 9.224, 5.33], [7.584, 4.654, 14.697], [5.412, 8.695, 6.224], [7.575, 3.194, 5.471], [1.484, 4.963, 11.682], [4.85, 9.35, 12.027], [4.817, 4.159, 10.189], [6.888, 7.089, 11.428], [9.008, 1.234, 10.899], [10.374, 3.969, 9.659], [4.936, 7.294, 6.967], [5.574, 4.352, 11.636], [0.836, 2.75, 10.185], [6.409, 2.52, 7.774], [6.594, 1.3, 8.835], [6.242, 6.45, 7.414], [2.319, 2.729, 9.515], [8.523, 5.543, 8.393], [9.348, 8.792, 11.348], [10.264, 0.127, 6.214], [7.99, 1.367, 9.622], [1.118, 3.34, 11.714], [3.83, 9.569, 13.272], [6.725, 5.494, 11.732], [6.814, 7.154, 9.824], [9.132, 2.937, 5.878], [0.816, 5.0, 5.802], [6.099, 10.469, 8.025], [2.165, 7.978, 10.373], [6.217, 2.586, 6.149], [9.75, 4.507, 8.267], [2.189, 7.46, 13.152], [9.269, 3.171, 7.482], [0.504, 5.069, 7.4], [4.152, 6.164, 6.09], [0.719, 6.55, 5.237], [4.255, 9.334, 10.491], [3.755, 4.588, 6.321], [2.185, 4.438, 15.935], [2.544, 9.824, 8.395], [3.454, 4.271, 7.885], [0.256, 8.784, 12.134], [7.463, 6.754, 8.407], [5.394, 1.499, 9.891], [8.898, 2.246, 12.117], [3.888, 0.28, 6.401], [4.923, 3.544, 5.822], [3.26, 8.682, 9.364], [9.679, 10.195, 7.677], [1.462, 0.655, 19.596], [2.707, 2.354, 21.81], [10.482, 2.346, 22.005], [4.112, 7.595, 22.3], [2.74, 0.597, 23.761], [7.991, 0.597, 23.762], [3.033, 3.024, 13.272], [1.258, 6.184, 18.065], [10.475, 5.842, 22.009], [7.985, 4.096, 23.776], [10.132, 2.924, 15.376], [6.424, 6.365, 16.306], [3.998, 2.35, 18.277], [9.579, 2.313, 17.979], [9.358, 4.092, 22.301], [2.735, 4.094, 23.771], [0.301, 0.591, 23.82], [8.398, 8.072, 15.1], [2.699, 5.84, 21.813], [4.498, 3.002, 14.602], [7.949, 5.84, 21.815], [8.632, 5.872, 19.257], [7.958, 2.356, 21.815], [10.482, 9.34, 22.002], [8.876, 7.519, 17.642], [4.147, 6.323, 15.162], [1.449, 2.345, 23.393], [7.988, 7.593, 23.766], [3.322, 7.562, 20.241], [5.547, 7.6, 23.83], [2.118, 6.293, 14.809], [10.342, 1.245, 16.463], [1.514, 3.953, 19.185], [9.223, 4.134, 20.132], [4.111, 4.096, 22.3], [6.7, 2.348, 23.397], [5.228, 9.345, 22.009], [6.794, 5.41, 19.108], [9.205, 0.604, 20.185], [2.581, 8.047, 16.018], [2.025, 4.876, 13.233], [3.956, 4.168, 20.15], [5.828, 9.101, 16.407], [0.297, 7.594, 23.825], [8.431, 6.262, 15.931], [5.551, 0.596, 23.823], [9.363, 7.591, 22.298], [5.544, 4.096, 23.829], [9.07, 9.34, 19.275], [4.117, 0.598, 22.297], [2.736, 7.593, 23.768], [6.695, 5.845, 23.401], [5.232, 2.349, 22.008], [8.444, 2.364, 19.587], [5.225, 5.848, 22.014], [2.574, 9.426, 19.722], [2.706, 9.344, 21.812], [2.666, 5.812, 19.544], [0.636, 4.222, 17.322], [0.544, 6.251, 11.552], [1.448, 9.341, 23.393], [0.996, 10.036, 15.776], [7.958, 9.344, 21.813], [2.521, 2.234, 19.688], [0.294, 4.092, 23.827], [9.368, 0.592, 22.295], [6.698, 9.345, 23.395], [3.995, 0.516, 20.133], [0.83, 8.7, 18.892], [1.444, 5.84, 23.397], [9.163, 7.565, 20.206], [5.38, 4.117, 18.677], [5.239, 0.288, 18.243], [8.385, 0.776, 15.48], [1.542, 2.235, 17.193], [9.22, 5.004, 17.433], [0.565, 8.189, 16.982], [7.316, 9.878, 18.461], [5.151, 3.914, 16.696], [2.852, 10.131, 14.961], [5.546, 4.868, 14.963], [2.322, 1.606, 14.481], [4.616, 7.518, 16.863], [0.226, 6.567, 15.594], [8.331, 7.654, 11.89], [3.881, 9.049, 18.201], [4.169, 5.957, 18.194], [6.236, 2.869, 11.987], [3.789, 1.926, 11.875], [8.429, 2.617, 14.138], [5.732, 7.975, 12.147], [7.823, 9.478, 16.321], [6.591, 2.446, 18.922], [3.99, 0.608, 16.255], [3.391, 2.603, 16.332]]}, "structure_after_r2SCAN": {"cell_angstrom": [10.5, 10.5, 29.0], "elements": "O Si O O Si O O O O O O O Si Si O O Si Si O O Si O O O O O O Si Si O Si Si O Si Si Si O Si O O O Si Si O O O O O Si Si O O Si Si O O O O O O Si O O O O Si O O O O Si O O O O Hf O O Hf O O O O O O O Hf O O O O O O Hf O O O O Hf O O O Hf Hf O O Hf Hf O O O O O O O O Hf O Hf O Hf Hf O Hf O Hf O Hf O Hf Hf O Hf O O Hf O Hf Hf O O Hf O Hf Gd O O O Zr O O Zr Zr O Zr O O O O O O Gd O Zr O O Zr", "tags": "11101010001001110000010010011111101100010101111100010010000101001011001012222211221111222121212211221211112221111112122212222121211121212221121111111111111111111111111", "positions_angstrom": [[2.543, 5.046, 10.425], [1.381, 7.606, 11.752], [0.046, 1.299, 10.176], [10.174, 3.996, 5.17], [5.3, 1.54, 11.48], [6.128, 1.006, 5.647], [5.801, 0.138, 12.118], [4.032, 7.667, 8.271], [0.287, 7.834, 7.485], [8.171, 8.088, 7.835], [4.55, 4.624, 12.805], [9.475, 1.37, 5.561], [5.433, 10.312, 6.542], [3.346, 3.995, 9.457], [9.762, 8.493, 9.808], [9.602, 9.733, 17.252], [9.619, 8.668, 8.235], [2.504, 10.096, 6.803], [2.319, 4.42, 5.548], [2.261, 8.677, 6.001], [0.765, 8.012, 5.941], [8.739, 10.225, 11.473], [1.303, 0.606, 6.43], [10.314, 9.224, 5.33], [7.558, 4.547, 14.6], [5.412, 8.695, 6.224], [7.575, 3.194, 5.471], [1.469, 4.899, 11.636], [4.845, 9.294, 11.992], [4.833, 4.107, 10.15], [6.891, 7.046, 11.422], [9.029, 1.196, 10.849], [10.375, 3.928, 9.639], [4.936, 7.294, 6.967], [5.566, 4.304, 11.61], [0.839, 2.688, 10.125], [6.409, 2.52, 7.774], [6.594, 1.3, 8.835], [6.242, 6.45, 7.414], [2.321, 2.683, 9.455], [8.523, 5.543, 8.393], [9.355, 8.758, 11.351], [10.264, 0.127, 6.214], [8.004, 1.329, 9.584], [1.126, 3.265, 11.651], [3.77, 9.467, 13.177], [6.723, 5.448, 11.698], [6.815, 7.144, 9.819], [9.132, 2.937, 5.878], [0.816, 5.0, 5.802], [6.099, 10.469, 8.025], [2.163, 7.954, 10.353], [6.217, 2.586, 6.149], [9.75, 4.507, 8.267], [2.179, 7.336, 13.115], [9.269, 3.171, 7.482], [0.504, 5.069, 7.4], [4.152, 6.164, 6.09], [0.719, 6.55, 5.237], [4.278, 9.302, 10.452], [3.755, 4.588, 6.321], [2.14, 4.256, 15.806], [2.544, 9.824, 8.395], [3.454, 4.271, 7.885], [0.265, 8.721, 12.127], [7.463, 6.754, 8.407], [5.404, 1.47, 9.892], [8.933, 2.25, 12.026], [3.888, 0.28, 6.401], [4.923, 3.544, 5.822], [3.252, 8.67, 9.354], [9.679, 10.195, 7.677], [1.393, 0.447, 19.378], [2.595, 2.146, 21.623], [10.369, 2.137, 21.818], [3.999, 7.387, 22.113], [2.627, 0.389, 23.574], [7.879, 0.389, 23.575], [2.929, 2.895, 13.219], [1.203, 6.0, 17.893], [10.363, 5.634, 21.822], [7.873, 3.888, 23.589], [10.135, 2.812, 15.35], [6.385, 6.236, 16.194], [3.941, 2.196, 18.151], [9.541, 2.142, 17.874], [9.246, 3.884, 22.114], [2.623, 3.886, 23.584], [0.188, 0.382, 23.633], [8.384, 7.914, 14.979], [2.587, 5.632, 21.626], [4.433, 2.876, 14.474], [7.836, 5.632, 21.628], [8.546, 5.661, 19.131], [7.846, 2.148, 21.628], [10.37, 9.132, 21.814], [8.829, 7.359, 17.507], [4.089, 6.153, 15.103], [1.337, 2.137, 23.206], [7.876, 7.385, 23.579], [3.242, 7.358, 20.058], [5.435, 7.392, 23.643], [2.076, 6.137, 14.759], [10.308, 1.06, 16.393], [1.429, 3.77, 19.024], [9.122, 3.926, 19.974], [3.999, 3.888, 22.113], [6.588, 2.14, 23.21], [5.116, 9.137, 21.822], [6.712, 5.228, 18.937], [9.114, 0.399, 20.019], [2.518, 7.894, 15.916], [1.978, 4.775, 13.187], [3.866, 3.975, 19.99], [5.771, 8.946, 16.242], [0.185, 7.385, 23.638], [8.385, 6.112, 15.82], [5.439, 0.388, 23.636], [9.251, 7.383, 22.11], [5.432, 3.888, 23.642], [9.01, 9.129, 19.135], [4.005, 0.39, 22.11], [2.624, 7.385, 23.581], [6.583, 5.637, 23.214], [5.12, 2.141, 21.82], [8.361, 2.157, 19.447], [5.112, 5.64, 21.827], [2.499, 9.229, 19.559], [2.594, 9.136, 21.625], [2.591, 5.608, 19.378], [0.555, 4.029, 17.163], [0.532, 6.189, 11.477], [1.336, 9.132, 23.206], [0.933, 9.879, 15.68], [7.846, 9.135, 21.626], [2.419, 2.04, 19.501], [0.182, 3.884, 23.64], [9.256, 0.384, 22.108], [6.586, 9.137, 23.208], [3.883, 0.322, 19.971], [0.752, 8.491, 18.763], [1.332, 5.632, 23.21], [9.07, 7.354, 20.043], [5.309, 3.926, 18.543], [5.198, 0.129, 18.103], [8.394, 0.64, 15.374], [1.509, 2.05, 17.088], [9.159, 4.841, 17.306], [0.48, 8.006, 16.855], [7.265, 9.662, 18.301], [5.151, 3.718, 16.567], [2.792, 9.953, 14.882], [5.508, 4.732, 14.866], [2.256, 1.442, 14.363], [4.576, 7.348, 16.771], [0.166, 6.377, 15.464], [8.333, 7.618, 11.878], [3.824, 8.859, 18.061], [4.1, 5.735, 18.041], [6.218, 2.82, 11.979], [3.755, 1.863, 11.816], [8.422, 2.516, 14.089], [5.734, 7.928, 12.134], [7.768, 9.331, 16.176], [6.526, 2.259, 18.769], [3.934, 0.456, 16.137], [3.35, 2.447, 16.213]]}, "run_times": ["melt and quench of 2 cells with the learned potential PET-MAD, 64 runs (167 atoms): 2,199 to 8,080 s each on 4 vCPUs (AMD EPYC, Intel Xeon).", "r²SCAN relaxation in VASP, 128 runs (167 atoms): 835 to 5,429 s each on 16 vCPUs (AMD EPYC, Intel Xeon).", "HSE06 single point in VASP, 4 runs (167 atoms): 1,705 to 3,071 s each on 16 vCPUs (AMD EPYC, Intel Xeon)."]}